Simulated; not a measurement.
{"formula": "YMn2GaC", "space_group": "Cmcm", "property": "relaxed structure and formation energy", "method": {"name": "r²SCAN", "program": "dft", "known_error": "On magnetic metals in our tests, it missed measured formation enthalpies by 0.08 eV per atom and volumes by 2% on average. Its competing phases and elements may have used any of our builds. Put on one zero, their energies agreed within 0.13 meV per atom in nine of ten, but about one magnetic run in fifty ended in another state."}, "notes": ["A learned potential took the relaxation's first steps, and DFT finished it. No distortion of lower symmetry was looked for, except any that an order of spins or orbitals brings, so the crystal may be unstable against one.", "The hull is built from a list of measured and predicted phases of these elements, in the same method. Most of those were relaxed by a learned potential and then loosely by DFT, which in a few left the potential's cell as it was.", "In our tests the cohesive energies of 22 transition metals missed by 0.4 eV per atom on average, and a compound carries its elements' errors in proportion.", "The states at the Fermi level are averaged over about 0.1 eV.", "Our list of phases has no other structure of this formula, so none was compared.", "r²SCAN can give a metal moments that are too large, or that the real one lacks, and can choose the wrong order."], "values": {"formation_energy_eV_per_atom": -0.349, "energy_above_hull_meV_per_atom": 58, "cohesive_energy_eV_per_atom": 4.56, "band_gap_eV": 0.0, "states_at_fermi_level_per_eV_per_atom": 0.32, "unenhanced_sommerfeld_coefficient_mJ_per_K2_per_mol_of_atoms": 0.76, "density_g_per_cm3": 6.11, "volume_Å3_per_atom": 15.24, "magnetic_order": "antiferromagnetic", "kind_of_order_is_decided_in_this_method": true, "net_moment_μB_per_formula_unit": 0.0, "dimensions_of_bonding": 3, "is_polar": false, "nearest_neighbours_Å": {"Mn–C": 1.86, "Mn–Ga": 2.49, "Y–C": 2.68}, "neighbours": {"Y": "4 C at 2.68 Å, 3 Ga (2 at 3.06 and 1 at 3.08 Å) and 8 Mn (4 at 3.25 and 4 at 3.29 Å)", "Mn": "1 C at 1.86 Å, 3 Ga (2 at 2.49 and 1 at 2.51 Å), 3 Mn (1 at 2.78 and 2 at 2.80 Å) and 4 Y (2 at 3.25 and 2 at 3.29 Å)", "Ga": "6 Mn (4 at 2.49 and 2 at 2.51 Å) and 3 Y (2 at 3.06 and 1 at 3.08 Å)", "C": "2 Mn at 1.86 Å (180° apart) and 4 Y at 2.68 Å [CMn₂Y₄ octahedron]"}, "shortest_distances_of_other_pairs_Å": {"Y–Y": 3.79, "Ga–Ga": 3.81}, "lowest_mixture_of_other_formulas": [{"formula": "Y2Mn2Ga2C", "space_group": "C2/m", "share_of_atoms": 0.7, "formation_energy_eV_per_atom": -0.548, "structure_is_from": "Alexandria"}, {"formula": "Mn2C", "space_group": "Pnnm", "share_of_atoms": 0.3, "formation_energy_eV_per_atom": -0.077, "structure_is_by_analogy": true}], "energy_above_that_mixture_meV_per_atom": 58}, "structure": {"cell": {"a": 3.805, "b": 10.936, "c": 7.323}, "sites": [["Y", "4c", 0, 0.4561, 0.25], ["Mn", "8f", 0, 0.1654, 0.06], ["Ga", "4c", 0, 0.7374, 0.25], ["C", "4a", 0, 0, 0]], "relaxed_in": "r²SCAN", "before_relaxation": {"source": "a guess, made by putting other elements into a structure that a learned potential had relaxed, and scaling its cell", "space_group": "Cmcm", "cell": {"a": 3.87, "b": 10.57, "c": 7.032}, "sites": [["Y", "4c", 0, 0.4544, 0.25], ["Mn", "8f", 0, 0.1636, 0.0659], ["Ga", "4c", 0, 0.7351, 0.25], ["C", "4a", 0, 0, 0]]}}, "notes_on_the_results": {"notes": ["Through its 4 C, Y shares edges with 4 Y, and corners with 4 Y (Y–C–Y 180°). That count leaves out Mn and Ga.", "The formation energy is relative to hcp Y (ferromagnetic in r²SCAN, unlike the real metal; the moments lower that metal by about 40 meV per Y atom), antiferromagnetic δ-Mn (lower in r²SCAN than its usual form), α-Ga and graphite."]}, "run_times": {"relaxation_and_ground_state": ["The learned potential PET-OMat, first guess at the structure, which DFT may not use (10 atoms): 9 s on 4 vCPUs (AMD EPYC).", "r²SCAN single point, 8 runs (10 atoms): from 11 s (288 k-points, light settings) to 34 s (240 k-points, spin-polarised, light settings) on 4 vCPUs (AMD EPYC), summing to 3.1 min.", "r²SCAN single point, 16 runs (spin-polarised): from 10 s (10 atoms, 288 k-points, light settings) to 23 s (20 atoms, 144 k-points, light settings) on 16 vCPUs, summing to 4.6 min.", "r²SCAN relaxation, 5 runs (spin-polarised): from 22 s (10 atoms, 300 k-points, 7 steps) to 46 s (20 atoms, 120 k-points, 12 steps) on 16 vCPUs (AMD EPYC), summing to 2.4 min.", "r²SCAN single point with band energies (20 atoms, 400 k-points, bands at 165 k-points, spin-polarised): 51 s on 16 vCPUs (AMD EPYC).", "Together these used 2.3 vCPU-hours."]}}